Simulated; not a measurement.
{"formula": "Zr5VFe4", "space_group": "P4/mmm", "property": "electric field gradients and quadrupole couplings", "method": {"name": "r²SCAN", "program": "dft", "known_error": "In our tests on 74 crystals, none a known magnet or with a U, 83 quadrupole couplings lay typically 10% from the measured ones, but small ones can be far off, and in four salts with nearly degenerate d orbitals Fe's Mössbauer splittings were mostly 1.6 to 3 times too large."}, "notes": ["The gradients are for atoms at rest. Vzz is the tensor's principal value of largest size. A coupling is the size of eQVzz/h, for the isotope's tabulated quadrupole moment Q (Stone, IAEA, INDC(NDS)-0833, 2021). A site's number counts its element's sites in the structure's order.", "The remaining notes are on the crystal's structure and ground state.", "r²SCAN puts the magnetic metals Cr, Fe and Co too low in energy beside many of their compounds, so one that has been made can seem unstable, most of all where that element is among its competing phases.", "r²SCAN can give a metal moments that are too large, or that the real one lacks, and can choose the wrong order."], "structure": {"cell": {"a": 3.238, "c": 16.078}, "sites": [["Zr", "1a", 0, 0, 0], ["Zr", "2g", 0, 0, 0.1948], ["Zr", "2g", 0, 0, 0.3892], ["V", "1d", 0.5, 0.5, 0.5], ["Fe", "2h", 0.5, 0.5, 0.099], ["Fe", "2h", 0.5, 0.5, 0.2952]], "relaxed_in": "r²SCAN", "starting_structure": "a guess, made by putting other elements into a known structure and scaling its cell"}, "values": {"sites": {"Zr1": {"Vzz_1e21_V_per_m2": null}, "Zr2": {"Vzz_1e21_V_per_m2": 2.34, "asymmetry": 0.11, "isotope": "91Zr", "quadrupole_coupling_size_MHz": 9.94, "highest_NQR_line_MHz": 2.98}, "Zr3": {"Vzz_1e21_V_per_m2": null}, "V": {"Vzz_1e21_V_per_m2": 3.22, "asymmetry": 0.0, "Vzz_axis": "along c", "isotope": "51V", "quadrupole_coupling_size_MHz": 4.05, "highest_NQR_line_MHz": 0.867}, "Fe1": {"Vzz_1e21_V_per_m2": -0.48, "asymmetry": 0.0}, "Fe2": {"Vzz_1e21_V_per_m2": -1.18, "asymmetry": 0.0}}}, "ground_state": {"method": "r²SCAN", "program": "dft", "energy_above_hull_meV_per_atom": 96, "magnetic_order": "ferrimagnetic"}, "notes_on_the_results": {"notes": ["In 10²¹ V/m², Vzz comes out as +0.08 (asymmetry 0.00) at Zr1 and −0.08 (asymmetry 0.55) at Zr3. That isn't given as a value, since it changes much with the k-points.", "By Löwdin's projections, V's d orbitals hold 3.85 electrons, and dxy + dx²−y² − (dxz + dyz)/2 − dz² is +0.05, with z along the axis of Vzz. These counts move charge from anions to cations, so they compare only between sites with like neighbours, and to about 0.03 electron. A positive imbalance makes Vzz more positive, but uneven p orbitals, which aren't counted, often outweigh it.", "At Zr2, Fe1 and Fe2, a coarser mesh of k-points may change the gradient by up to a quarter, or by 0.04 × 10²¹ V/m² where it is small.", "The gradients are those of the magnetic state, whose order, uneven filling of the orbitals or slight distortion can give a site a gradient or an asymmetry that the structure's symmetry forbids. Where it makes a site's atoms differ, the largest is given. Vzz runs from +2.97 to +3.22 at V, from −0.48 to −0.22 at Fe1 and from −1.18 to −0.57 at Fe2. An NQR line leaves out the hyperfine field of that order, which would split it."]}, "run_times": {"this_property": ["r²SCAN single point with electric field gradients, 2 runs (20 atoms, spin-polarised): 78 s (256 k-points) and 2.0 min (675 k-points) on 16 vCPUs (AMD EPYC).", "r²SCAN single point (20 atoms, 256 k-points, spin-polarised): 93 s on 16 vCPUs (AMD EPYC).", "Together these used 78 vCPU-minutes."]}}